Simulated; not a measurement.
{"formula": "Pd3PtSe8", "space_group": "R-3m", "property": "orbital make-up of the electronic states", "method": {"name": "r²SCAN+rVV10, with Löwdin's projections of the states", "program": "our DFT code", "known_error": "In our tests on 61 crystals, our DFT code and VASP agreed within 0.05 eV on a centre and 1 point on a share nine times in ten, but another choice of orbitals often changes a share by 10 to 60% of itself, and typically moves a centre by 0.1 eV, or by 0.3 for an early metal's d and 0.7 for a metal's p."}, "notes": ["Our DFT code projects the states on free atoms' orbitals, made orthogonal by Löwdin's method, and our own script averages over energy, so counts and shares are approximate.", "A shell's centre is the mean energy of the middle 80% of its filled states, over all its element's atoms, and its marks are the means around their 10% and 90% points. Its count includes its share of the bonds, so a formally empty shell has one too.", "Energies are from the Fermi level, and states are counted down to −12 eV, or −17 for Se 4p. A shell may have gaps between its marks, so its centre is a mean and needn't be a level. Weight in a distant band can pull a mark far out, and the centre too.", "Densities of states are of both spins, and are converged to about 5%, except beside narrow peaks and in dips. Those at the Fermi level are averaged over about 0.1 eV, so beside a steep edge they take in its tail.", "The rest of the states lies in shells that aren't named, such as most elements' outer s, or in no orbital, as between the atoms. Most metals' empty p shells aren't projected on, so their neighbours' counts and shares take in part of that weight.", "These states are calculated without spin–orbit coupling, which would split Pt 5d and Se 4p."], "values": {"filled_shells": {"Pd 4d": {"electrons_per_atom": 8.7, "centre_eV": -4.19, "lower_mark_eV": -5.7, "upper_mark_eV": -2.3}, "Pt 5d": {"electrons_per_atom": 8.4, "centre_eV": -4.32, "lower_mark_eV": -6.0, "upper_mark_eV": -2.0}, "Se 4p": {"electrons_per_atom": 4.3, "centre_eV": -3.36, "lower_mark_eV": -6.0, "upper_mark_eV": -1.0}}, "states_at_the_fermi_level_per_eV_per_atom": 0.17, "mean_states_per_eV_per_atom_in_ranges_from_the_fermi_level": {"−1.5 to 0 eV": 0.44, "−0.3 to 0 eV": 0.14, "0 to 0.3 eV": 0.23, "0 to 1.5 eV": 0.65}, "shares_at_the_fermi_level_percent": {"Se 4p": 76, "Pd 4d": 18, "Pt 5d": 1, "the rest": 5}, "states_at_the_fermi_level_per_eV_per_atom_of_its_element": {"Pd 4d": 0.12, "Pt 5d": 0.019, "Se 4p": 0.19}}, "structure": {"cell": {"a": 7.365, "c": 16.943}, "sites": [["Pd", "9d", 0.5, 0, 0.5], ["Pt", "3b", 0, 0, 0.5], ["Se", "6c", 0, 0, 0.2451], ["Se", "18h", 0.1661, 0.8339, 0.5785]], "relaxed_in": "r²SCAN+rVV10", "starting_structure": "a calculated one from the Alexandria database"}, "ground_state": {"method": "r²SCAN+rVV10", "program": "our DFT code", "energy_above_hull_meV_per_atom": 32, "magnetic_order": "none"}, "notes_on_the_results": {"notes": ["Within 1.5 eV of the Fermi level the density of states, per eV and atom and averaged over about 0.1 eV, is highest (1.01) at +1.40 eV. Within 1.5 eV of the Fermi level it is lowest (0.13) at −0.15 eV.", "The remaining notes are on the crystal's structure and ground state.", "The crystal's relaxation began in space group C2/m with 12 atoms in the primitive cell, and ended within 0.03 Å of the higher symmetry of space group R-3m."]}, "run_times": {"this_property": ["Our DFT code, r²SCAN+rVV10 single point with density of states (12 atoms, 6×6×6 k-mesh, 11×11×11 k-mesh for the density of states): 48 s on 16 vCPUs (AMD EPYC)."]}}